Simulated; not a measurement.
{"formula": "KF2", "space_group": "C2", "property": "Bader charges", "method": {"name": "r²SCAN, with Bader's analysis of the density", "program": "our DFT code", "known_error": "In our tests on over 100 crystals, our DFT code's and VASP's mean charges of an element differed by 0.01 e in the median, and by about 0.3 e at most, in perchlorates, where our DFT code's match a calculation with all the electrons."}, "notes": ["A Bader charge is not an oxidation state: in a salt it's usually smaller, and in an alloy it also counts how the atoms share the space.", "Our own script averages the atoms' charges, and gives any maximum of the density on a bond between two like atoms of a non-metal or metalloid to those atoms.", "The remaining notes are on the crystal's structure and ground state.", "Where the moments lie on non-metals, the gap in r²SCAN can be far narrower than a hybrid functional's.", "r²SCAN can choose the wrong magnetic order, or give one to a crystal that really has none."], "caution": "The crystal's structure or ground state is in some doubt; see the notes after the results.", "structure": {"cell": {"a": 15.002, "b": 4.302, "c": 7.091, "beta": 106.04}, "sites": [["K", "2a", 0, 0, 0], ["K", "2b", 0, 0.3213, 0.5], ["K", "4c", 0.2145, 0.6869, 0.7285], ["F", "4c", 0.0701, 0.5049, 0.8622], ["F", "4c", 0.0817, 0.84, 0.3809], ["F", "4c", 0.1629, 0.1759, 0.9192], ["F", "4c", 0.1694, 1.1747, 0.488]], "relaxed_in": "r²SCAN", "starting_structure": "a calculated one from the Alexandria database"}, "values": {"mean_charges_e": {"K": 0.91, "F": -0.45}, "mean_basin_volumes_Å3": {"K": 19.1, "F": 16.5}}, "ground_state": {"method": "r²SCAN", "program": "our DFT code", "energy_above_hull_meV_per_atom": 35, "magnetic_order": "ferrimagnetic"}, "notes_on_the_results": {"notes": ["The basins leave out 5% of the cell, where the density is under 0.001 electrons per bohr³.", "The remaining notes are on the crystal's structure and ground state.", "The crystal's relaxation moved far from the starting structure.", "The crystal lies 35 meV per atom above another structure of this formula, one from our own calculations in space group I4/mmm.", "Its opposed F moments are equal, as in an antiferromagnet, and it counts as ferrimagnetic only because no symmetry relates their sites."]}, "run_times": {"this_property": ["Our DFT code, r²SCAN single point with Bader charges (12 atoms, 200 k-points, spin-polarised): 43 s on 16 vCPUs (Intel Xeon)."]}}